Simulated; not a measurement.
{"formula": "LiP4N7", "space_group": "Pmn2_1", "property": "orbital make-up of the electronic states", "method": {"name": "r²SCAN, with Löwdin's projections of the states", "program": "our DFT code", "known_error": "In our tests on 61 crystals, our DFT code and VASP agreed within 0.05 eV on a centre and 1 point on a share nine times in ten, but another choice of orbitals often changes a share by 10 to 60% of itself, and typically moves a centre by 0.1 eV, or by 0.3 for an early metal's d and 0.7 for a metal's p."}, "notes": ["Our DFT code projects the states on free atoms' orbitals, made orthogonal by Löwdin's method, and our own script averages over energy, so counts and shares are approximate.", "A shell's centre is the mean energy of the middle 80% of its filled states, over all its element's atoms, and its marks are the means around their 10% and 90% points. Its count includes its share of the bonds, so a formally empty shell has one too.", "What a shell has below the lowest energy that is counted, as in the 2s bands of N, O and F, is left out, so its count can be short.", "Energies are from the valence-band top, and states are counted down to −12 eV. A shell may have gaps between its marks, so its centre is a mean and needn't be a level. Weight in a distant band can pull a mark far out, and the centre too.", "The shares of the highest filled and the lowest empty state are means over any states that are degenerate with them. Those within 0.3 eV can differ, since a flatter band nearby can outweigh that state.", "The remaining notes are on the crystal's structure and ground state.", "The gap in r²SCAN is typically 20 to 30% too narrow, by our tests."], "caution": "Some of these results are doubtful; see the notes after them.", "values": {"filled_shells": {"P 3p": {"electrons_per_atom": 1.5, "centre_eV": -7.0, "lower_mark_eV": -10.0, "upper_mark_eV": -2.8}, "N 2p": {"electrons_per_atom": 4.3, "centre_eV": -3.74, "lower_mark_eV": -8.8, "upper_mark_eV": -0.8}}, "shares_within_0.3_eV_of_the_valence_band_top_percent": {"N 2p": 92, "P 3p": 2, "the rest": 6}, "shares_within_0.3_eV_of_the_conduction_band_bottom_percent": {"P 3p": 46, "N 2p": 13, "the rest": 41}, "shares_of_the_highest_filled_state_percent": {"N 2p": 93, "P 3p": 1, "the rest": 5}, "shares_of_the_lowest_empty_state_percent": {"P 3p": 46, "N 2p": 10, "the rest": 44}}, "structure": {"cell": {"a": 12.015, "b": 4.908, "c": 4.646}, "sites": [["Li", "2a", 0, 0.1631, 0], ["P", "4b", 0.1185, 0.6672, 0.2453], ["P", "4b", 0.2497, 0.8228, 0.7168], ["N", "2a", 0, 0.7664, 0.1336], ["N", "4b", 0.1371, 0.7338, 0.5767], ["N", "4b", 0.1401, 0.3528, 0.1636], ["N", "4b", 0.2175, 0.8682, 0.0733]], "relaxed_in": "r²SCAN", "starting_structure": "a calculated one from the Alexandria database"}, "ground_state": {"method": "r²SCAN", "program": "our DFT code", "energy_above_hull_meV_per_atom": 17, "magnetic_order": "none"}, "notes_on_the_results": {"notes": ["The rest of the states lies in shells that aren't named, such as most elements' outer s, or in no orbital, as between the atoms. At the conduction-band bottom it is so large that the named shells are a poor description. Most metals' empty p shells aren't projected on, so their neighbours' counts and shares take in part of that weight.", "The remaining notes are on the crystal's structure and ground state.", "The crystal lies 17 meV per atom above another structure of this formula, one built by analogy with a form of NaP₄N₇, in space group C2/c."]}, "run_times": {"this_property": ["Our DFT code, r²SCAN single point with density of states (24 atoms, 90 k-points, 720-point k-mesh for the density of states): 68 s on 16 vCPUs (Intel Xeon)."]}}